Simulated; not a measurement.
{"formula": "Sr4Ti5Si4O22", "space_group": "C2/m", "property": "infrared spectrum", "method": {"name": "r²SCAN, from the harmonic vibrations at Γ and the Born charges", "program": "dft", "known_error": "In our tests of r²SCAN on 200 measured infrared and Raman lines of 41 crystals, half of the frequencies were within 1.6% and nine in ten within 7%, soft ones worst, but no intensity was compared with a measurement."}, "notes": ["By symmetry, the optical modes are 30Ag + 21Bg, seen in Raman spectra alone; and 20Au + 31Bu, seen in infrared spectra alone.", "Only a few kinds of bond are examined in naming a mode's motion, so it may also stretch others.", "The lines are at their harmonic, transverse frequencies. Stability away from Γ wasn't calculated. Intensities are areas, averaged over directions and for a mole of the formula as it's written. A relative one has the largest as 100, and is null where symmetry forbids the line. Brackets give the direction of the field that is absorbed. Only the main shares of the kinetic energy are given.", "The remaining notes are on the crystal's structure and ground state.", "The gap in r²SCAN is typically 20 to 30% too narrow, by our tests."], "values": {"infrared_active_lines": 51, "strongest_line_cm-1": 237, "its_intensity_km_per_mol": 5783, "total_intensity_km_per_mol": 43413, "highest_polar_longitudinal_frequency_cm-1": 1147, "lines": [{"frequency_cm-1": 77, "symmetry": "Bg", "relative_intensity": null, "raman_active": true, "kinetic_energy": "Sr 83%"}, {"frequency_cm-1": 89, "symmetry": "Bg", "relative_intensity": null, "raman_active": true, "kinetic_energy": "Sr 66%, O 21%"}, {"frequency_cm-1": 96, "symmetry": "Au (∥ b)", "relative_intensity": 5, "raman_active": false, "kinetic_energy": "O 36%, Sr 31%, Ti 22%"}, {"frequency_cm-1": 97, "symmetry": "Ag", "relative_intensity": null, "raman_active": true, "kinetic_energy": "Sr 63%, O 20%"}, {"frequency_cm-1": 105, "symmetry": "Bu (⊥ b)", "relative_intensity": 0, "raman_active": false, "kinetic_energy": "Sr 38%, O 30%, Ti 27%"}, {"frequency_cm-1": 108, "symmetry": "Ag", "relative_intensity": null, "raman_active": true, "kinetic_energy": "Sr 75%"}, {"frequency_cm-1": 110, "symmetry": "Au (∥ b)", "relative_intensity": 0, "raman_active": false, "kinetic_energy": "Sr 58%, Ti 30%"}, {"frequency_cm-1": 114, "symmetry": "Au (∥ b)", "relative_intensity": 0, "raman_active": false, "kinetic_energy": "Sr 67%, Ti 18%"}, {"frequency_cm-1": 129, "symmetry": "Bu (⊥ b)", "relative_intensity": 2, "raman_active": false, "kinetic_energy": "Sr 56%, O 24%"}, {"frequency_cm-1": 136, "symmetry": "Bg", "relative_intensity": null, "raman_active": true, "kinetic_energy": "Ti 75%, Sr 17%"}, {"frequency_cm-1": 138, "symmetry": "Ag", "relative_intensity": null, "raman_active": true, "kinetic_energy": "O 69%, Sr 16%"}, {"frequency_cm-1": 138, "symmetry": "Bu (⊥ b)", "relative_intensity": 3, "raman_active": false, "kinetic_energy": "Sr 67%, Ti 19%"}, {"frequency_cm-1": 142, "symmetry": "Bu (⊥ b)", "relative_intensity": 7, "raman_active": false, "kinetic_energy": "Sr 58%, O 22%"}, {"frequency_cm-1": 146, "symmetry": "Ag", "relative_intensity": null, "raman_active": true, "kinetic_energy": "Ti 45%, Sr 41%"}, {"frequency_cm-1": 146, "symmetry": "Bu (⊥ b)", "relative_intensity": 2, "raman_active": false, "kinetic_energy": "Sr 54%, O 28%, Ti 15%"}, {"frequency_cm-1": 146, "symmetry": "Bg", "relative_intensity": null, "raman_active": true, "kinetic_energy": "O 69%"}, {"frequency_cm-1": 147, "symmetry": "Au (∥ b)", "relative_intensity": 0, "raman_active": false, "kinetic_energy": "Ti 80%"}, {"frequency_cm-1": 153, "symmetry": "Ag", "relative_intensity": null, "raman_active": true, "kinetic_energy": "Sr 69%, Ti 24%"}, {"frequency_cm-1": 160, "symmetry": "Bg", "relative_intensity": null, "raman_active": true, "kinetic_energy": "O 53%, Si 21%, Ti 17%"}, {"frequency_cm-1": 168, "symmetry": "Ag", "relative_intensity": null, "raman_active": true, "kinetic_energy": "Sr 77%, O 21%"}, {"frequency_cm-1": 182, "symmetry": "Au (∥ b)", "relative_intensity": 19, "raman_active": false, "kinetic_energy": "O 64%, Ti 34%"}, {"frequency_cm-1": 185, "symmetry": "Ag", "relative_intensity": null, "raman_active": true, "kinetic_energy": "O 49%, Sr 42%"}, {"frequency_cm-1": 189, "symmetry": "Bu (⊥ b)", "relative_intensity": 2, "raman_active": false, "kinetic_energy": "O 37%, Ti 36%, Sr 22%"}, {"frequency_cm-1": 191, "symmetry": "Bg", "relative_intensity": null, "raman_active": true, "kinetic_energy": "O 85%", "motion": "turns Si₂O₇ groups"}, {"frequency_cm-1": 195, "symmetry": "Bu (⊥ b)", "relative_intensity": 2, "raman_active": false, "kinetic_energy": "O 62%, Ti 16%"}, {"frequency_cm-1": 215, "symmetry": "Au (∥ b)", "relative_intensity": 23, "raman_active": false, "kinetic_energy": "O 81%"}, {"frequency_cm-1": 221, "symmetry": "Bg", "relative_intensity": null, "raman_active": true, "kinetic_energy": "O 52%, Ti 41%"}, {"frequency_cm-1": 224, "symmetry": "Au (∥ b)", "relative_intensity": 17, "raman_active": false, "kinetic_energy": "O 80%", "motion": "turns Si₂O₇ groups"}, {"frequency_cm-1": 226, "symmetry": "Ag", "relative_intensity": null, "raman_active": true, "kinetic_energy": "O 84%"}, {"frequency_cm-1": 228, "symmetry": "Bu (⊥ b)", "relative_intensity": 10, "raman_active": false, "kinetic_energy": "O 56%, Ti 20%"}, {"frequency_cm-1": 237, "symmetry": "Au (∥ b)", "relative_intensity": 100, "raman_active": false, "kinetic_energy": "O 82%", "motion": "stretches Ti–O"}, {"frequency_cm-1": 244, "symmetry": "Bg", "relative_intensity": null, "raman_active": true, "kinetic_energy": "O 83%"}, {"frequency_cm-1": 245, "symmetry": "Bg", "relative_intensity": null, "raman_active": true, "kinetic_energy": "O 87%"}, {"frequency_cm-1": 260, "symmetry": "Bu (⊥ b)", "relative_intensity": 0, "raman_active": false, "kinetic_energy": "O 77%"}, {"frequency_cm-1": 262, "symmetry": "Ag", "relative_intensity": null, "raman_active": true, "kinetic_energy": "O 94%"}, {"frequency_cm-1": 268, "symmetry": "Ag", "relative_intensity": null, "raman_active": true, "kinetic_energy": "Ti 88%"}, {"frequency_cm-1": 272, "symmetry": "Au (∥ b)", "relative_intensity": 20, "raman_active": false, "kinetic_energy": "O 72%, Ti 25%"}, {"frequency_cm-1": 272, "symmetry": "Ag", "relative_intensity": null, "raman_active": true, "kinetic_energy": "O 73%, Si 22%"}, {"frequency_cm-1": 284, "symmetry": "Au (∥ b)", "relative_intensity": 3, "raman_active": false, "kinetic_energy": "O 85%"}, {"frequency_cm-1": 292, "symmetry": "Bu (⊥ b)", "relative_intensity": 21, "raman_active": false, "kinetic_energy": "O 66%, Ti 27%"}, {"frequency_cm-1": 294, "symmetry": "Bu (⊥ b)", "relative_intensity": 10, "raman_active": false, "kinetic_energy": "O 50%, Ti 39%"}, {"frequency_cm-1": 306, "symmetry": "Bg", "relative_intensity": null, "raman_active": true, "kinetic_energy": "O 82%", "motion": "bends Si₂O₇ groups"}, {"frequency_cm-1": 308, "symmetry": "Ag", "relative_intensity": null, "raman_active": true, "kinetic_energy": "O 83%"}, {"frequency_cm-1": 308, "symmetry": "Bu (⊥ b)", "relative_intensity": 0, "raman_active": false, "kinetic_energy": "O 63%, Ti 32%"}, {"frequency_cm-1": 319, "symmetry": "Au (∥ b)", "relative_intensity": 4, "raman_active": false, "kinetic_energy": "O 95%"}, {"frequency_cm-1": 321, "symmetry": "Bu (⊥ b)", "relative_intensity": 23, "raman_active": false, "kinetic_energy": "O 68%, Ti 29%"}, {"frequency_cm-1": 336, "symmetry": "Bg", "relative_intensity": null, "raman_active": true, "kinetic_energy": "O 97%", "motion": "bends Si₂O₇ groups"}, {"frequency_cm-1": 344, "symmetry": "Bu (⊥ b)", "relative_intensity": 29, "raman_active": false, "kinetic_energy": "O 68%, Ti 31%"}, {"frequency_cm-1": 347, "symmetry": "Ag", "relative_intensity": null, "raman_active": true, "kinetic_energy": "O 91%", "motion": "bends Si₂O₇ groups"}, {"frequency_cm-1": 352, "symmetry": "Au (∥ b)", "relative_intensity": 37, "raman_active": false, "kinetic_energy": "O 88%", "motion": "stretches Ti–O"}, {"frequency_cm-1": 357, "symmetry": "Bu (⊥ b)", "relative_intensity": 17, "raman_active": false, "kinetic_energy": "O 83%", "motion": "bends Si₂O₇ groups"}, {"frequency_cm-1": 367, "symmetry": "Ag", "relative_intensity": null, "raman_active": true, "kinetic_energy": "O 89%", "motion": "bends Si₂O₇ groups"}, {"frequency_cm-1": 373, "symmetry": "Au (∥ b)", "relative_intensity": 0, "raman_active": false, "kinetic_energy": "O 98%", "motion": "bends Si₂O₇ groups"}, {"frequency_cm-1": 377, "symmetry": "Bu (⊥ b)", "relative_intensity": 1, "raman_active": false, "kinetic_energy": "O 66%, Ti 24%"}, {"frequency_cm-1": 394, "symmetry": "Bg", "relative_intensity": null, "raman_active": true, "kinetic_energy": "O 98%", "motion": "bends Si₂O₇ groups"}, {"frequency_cm-1": 398, "symmetry": "Bu (⊥ b)", "relative_intensity": 17, "raman_active": false, "kinetic_energy": "O 71%, Ti 22%", "motion": "bends Si₂O₇ groups"}, {"frequency_cm-1": 406, "symmetry": "Ag", "relative_intensity": null, "raman_active": true, "kinetic_energy": "O 71%, Si 27%"}, {"frequency_cm-1": 411, "symmetry": "Au (∥ b)", "relative_intensity": 0, "raman_active": false, "kinetic_energy": "O 92%", "motion": "bends Si₂O₇ groups"}, {"frequency_cm-1": 438, "symmetry": "Ag", "relative_intensity": null, "raman_active": true, "kinetic_energy": "O 75%, Si 22%", "motion": "bends Si₂O₇ groups"}, {"frequency_cm-1": 439, "symmetry": "Bg", "relative_intensity": null, "raman_active": true, "kinetic_energy": "O 95%", "motion": "stretches Ti–O"}, {"frequency_cm-1": 447, "symmetry": "Bg", "relative_intensity": null, "raman_active": true, "kinetic_energy": "O 58%, Ti 42%"}, {"frequency_cm-1": 459, "symmetry": "Bu (⊥ b)", "relative_intensity": 8, "raman_active": false, "kinetic_energy": "O 47%, Si 31%, Ti 21%", "motion": "bends Si₂O₇ groups"}, {"frequency_cm-1": 468, "symmetry": "Au (∥ b)", "relative_intensity": 0, "raman_active": false, "kinetic_energy": "O 97%", "motion": "stretches Ti–O"}, {"frequency_cm-1": 470, "symmetry": "Ag", "relative_intensity": null, "raman_active": true, "kinetic_energy": "O 99%", "motion": "stretches Ti–O"}, {"frequency_cm-1": 476, "symmetry": "Bg", "relative_intensity": null, "raman_active": true, "kinetic_energy": "O 99%", "motion": "stretches Ti–O"}, {"frequency_cm-1": 486, "symmetry": "Bg", "relative_intensity": null, "raman_active": true, "kinetic_energy": "O 62%, Si 36%", "motion": "bends Si₂O₇ groups"}, {"frequency_cm-1": 496, "symmetry": "Bu (⊥ b)", "relative_intensity": 35, "raman_active": false, "kinetic_energy": "O 79%", "motion": "bends Si₂O₇ groups"}, {"frequency_cm-1": 498, "symmetry": "Bg", "relative_intensity": null, "raman_active": true, "kinetic_energy": "O 87%", "motion": "stretches Ti–O"}, {"frequency_cm-1": 502, "symmetry": "Au (∥ b)", "relative_intensity": 0, "raman_active": false, "kinetic_energy": "O 67%, Si 25%", "motion": "bends Si₂O₇ groups"}, {"frequency_cm-1": 504, "symmetry": "Bu (⊥ b)", "relative_intensity": 8, "raman_active": false, "kinetic_energy": "O 64%, Si 22%", "motion": "bends Si₂O₇ groups"}, {"frequency_cm-1": 505, "symmetry": "Ag", "relative_intensity": null, "raman_active": true, "kinetic_energy": "O 83%, Si 16%", "motion": "bends Si₂O₇ groups"}, {"frequency_cm-1": 510, "symmetry": "Ag", "relative_intensity": null, "raman_active": true, "kinetic_energy": "O 69%, Si 17%", "motion": "bends Si₂O₇ groups"}, {"frequency_cm-1": 531, "symmetry": "Ag", "relative_intensity": null, "raman_active": true, "kinetic_energy": "O 63%, Si 19%, Ti 18%", "motion": "bends Si₂O₇ groups"}, {"frequency_cm-1": 545, "symmetry": "Au (∥ b)", "relative_intensity": 2, "raman_active": false, "kinetic_energy": "O 76%, Si 23%", "motion": "bends Si₂O₇ groups"}, {"frequency_cm-1": 548, "symmetry": "Ag", "relative_intensity": null, "raman_active": true, "kinetic_energy": "O 64%, Ti 24%"}, {"frequency_cm-1": 552, "symmetry": "Bu (⊥ b)", "relative_intensity": 58, "raman_active": false, "kinetic_energy": "O 86%", "motion": "stretches Ti–O"}, {"frequency_cm-1": 556, "symmetry": "Bu (⊥ b)", "relative_intensity": 5, "raman_active": false, "kinetic_energy": "O 61%, Si 20%, Ti 18%", "motion": "bends Si₂O₇ groups"}, {"frequency_cm-1": 570, "symmetry": "Bg", "relative_intensity": null, "raman_active": true, "kinetic_energy": "O 69%, Si 21%", "motion": "bends Si₂O₇ groups"}, {"frequency_cm-1": 604, "symmetry": "Bg", "relative_intensity": null, "raman_active": true, "kinetic_energy": "O 61%, Ti 38%", "motion": "stretches Ti–O"}, {"frequency_cm-1": 619, "symmetry": "Ag", "relative_intensity": null, "raman_active": true, "kinetic_energy": "O 76%, Ti 23%", "motion": "stretches Ti–O"}, {"frequency_cm-1": 636, "symmetry": "Bu (⊥ b)", "relative_intensity": 4, "raman_active": false, "kinetic_energy": "O 49%, Si 28%, Ti 23%", "motion": "stretches Ti–O"}, {"frequency_cm-1": 645, "symmetry": "Bu (⊥ b)", "relative_intensity": 15, "raman_active": false, "kinetic_energy": "O 57%, Ti 40%", "motion": "stretches Ti–O"}, {"frequency_cm-1": 651, "symmetry": "Au (∥ b)", "relative_intensity": 10, "raman_active": false, "kinetic_energy": "O 93%", "motion": "stretches Ti–O"}, {"frequency_cm-1": 659, "symmetry": "Ag", "relative_intensity": null, "raman_active": true, "kinetic_energy": "O 67%, Si 26%"}, {"frequency_cm-1": 664, "symmetry": "Ag", "relative_intensity": null, "raman_active": true, "kinetic_energy": "O 53%, Si 38%"}, {"frequency_cm-1": 667, "symmetry": "Bu (⊥ b)", "relative_intensity": 2, "raman_active": false, "kinetic_energy": "O 44%, Si 36%, Ti 21%"}, {"frequency_cm-1": 718, "symmetry": "Bu (⊥ b)", "relative_intensity": 7, "raman_active": false, "kinetic_energy": "O 99%", "motion": "stretches Ti–O"}, {"frequency_cm-1": 775, "symmetry": "Au (∥ b)", "relative_intensity": 43, "raman_active": false, "kinetic_energy": "O 55%, Si 43%", "motion": "stretches Si–O antisymmetrically"}, {"frequency_cm-1": 784, "symmetry": "Bg", "relative_intensity": null, "raman_active": true, "kinetic_energy": "O 62%, Si 38%", "motion": "stretches Si–O antisymmetrically"}, {"frequency_cm-1": 792, "symmetry": "Bu (⊥ b)", "relative_intensity": 35, "raman_active": false, "kinetic_energy": "O 81%, Si 18%", "motion": "stretches Si–O"}, {"frequency_cm-1": 809, "symmetry": "Ag", "relative_intensity": null, "raman_active": true, "kinetic_energy": "O 91%", "motion": "stretches Ti–O"}, {"frequency_cm-1": 824, "symmetry": "Ag", "relative_intensity": null, "raman_active": true, "kinetic_energy": "O 82%, Si 17%", "motion": "stretches Si–O"}, {"frequency_cm-1": 874, "symmetry": "Bg", "relative_intensity": null, "raman_active": true, "kinetic_energy": "O 59%, Si 41%", "motion": "stretches Si–O antisymmetrically"}, {"frequency_cm-1": 887, "symmetry": "Bu (⊥ b)", "relative_intensity": 56, "raman_active": false, "kinetic_energy": "O 65%, Si 34%", "motion": "stretches Si–O"}, {"frequency_cm-1": 917, "symmetry": "Au (∥ b)", "relative_intensity": 21, "raman_active": false, "kinetic_energy": "O 66%, Si 34%", "motion": "stretches Si–O antisymmetrically"}, {"frequency_cm-1": 934, "symmetry": "Bu (⊥ b)", "relative_intensity": 13, "raman_active": false, "kinetic_energy": "O 75%, Si 24%", "motion": "stretches Si–O"}, {"frequency_cm-1": 950, "symmetry": "Ag", "relative_intensity": null, "raman_active": true, "kinetic_energy": "O 81%, Si 19%", "motion": "stretches Si–O"}, {"frequency_cm-1": 1017, "symmetry": "Ag", "relative_intensity": null, "raman_active": true, "kinetic_energy": "O 70%, Si 30%", "motion": "stretches Si–O"}, {"frequency_cm-1": 1061, "symmetry": "Bu (⊥ b)", "relative_intensity": 23, "raman_active": false, "kinetic_energy": "O 76%, Si 23%", "motion": "stretches Si–O antisymmetrically"}, {"frequency_cm-1": 1068, "symmetry": "Ag", "relative_intensity": null, "raman_active": true, "kinetic_energy": "O 63%, Si 37%", "motion": "stretches Si–O antisymmetrically"}, {"frequency_cm-1": 1087, "symmetry": "Ag", "relative_intensity": null, "raman_active": true, "kinetic_energy": "O 81%, Si 19%", "motion": "stretches Si–O antisymmetrically"}, {"frequency_cm-1": 1107, "symmetry": "Bu (⊥ b)", "relative_intensity": 30, "raman_active": false, "kinetic_energy": "O 69%, Si 30%", "motion": "stretches Si–O antisymmetrically"}]}, "structure": {"cell": {"a": 13.962, "b": 5.631, "c": 11.887, "beta": 114.35}, "sites": [["Sr", "4i", 0.265, 0, 0.233], ["Sr", "4i", 0.4538, 0, 0.7604], ["Ti", "2a", 0, 0, 0], ["Ti", "4h", 0, 0.2574, 0.5], ["Ti", "4i", 0.2265, 0, 0.4995], ["Si", "4i", 0.0943, 0, 0.7701], ["Si", "4i", 0.3427, 0, 0.9534], ["O", "4i", 0.0302, 0, 0.8563], ["O", "4i", 0.0951, 0, 0.5004], ["O", "4i", 0.2215, 0, 0.8449], ["O", "4i", 0.3534, 0, 0.0905], ["O", "4i", 0.4075, 0, 0.5006], ["O", "8j", 0.0635, 0.2348, 0.6819], ["O", "8j", 0.1055, 0.2604, 0.0814], ["O", "8j", 0.2083, 0.2499, 0.3819]], "relaxed_in": "r²SCAN", "starting_structure": "a measured one from the Crystallography Open Database"}, "ground_state": {"method": "r²SCAN", "program": "dft", "energy_above_hull_meV_per_atom": 0, "magnetic_order": "none"}, "notes_on_the_results": {"notes": ["The Born charges, as means over directions and each element's atoms, are 2.59 for Sr, 5.25 for Ti, 3.81 for Si and −2.36 for O. A line's dipole needn't follow from the mean Born charges, since their principal values run from 2.69 to 7.05 for Ti, from 3.18 to 4.77 for Si and from −4.84 to −0.81 for O."]}, "run_times": {"this_property": ["r²SCAN DFPT Γ-point phonons, permittivity and Born charges with their ground state (35 atoms, 50 k-points, further k-points of its own for the field's response): 3.1 min on 16 vCPUs (AMD EPYC)."]}}